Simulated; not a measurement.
{"step": "N–H → bare N + H on a nearby anion", "site": "a dangling bond on N, backed by two Ga and one Al", "place": "1.0 Å into the Al₀.₂₅Ga₀.₇₅N from interface 2, the N face, (000-1), of Al₀.₂₅Ga₀.₇₅N under Si₃N₄", "stack": "Si₃N₄ on the polar faces of Al₀.₂₅Ga₀.₇₅N", "series": ["the step X–H → bare X + H on a nearby anion (X is the site's own atom), at the dangling bonds in a stack of Si₃N₄ on the polar faces of Al₀.₂₅Ga₀.₇₅N"], "model": "The clean cell has 292 atoms and is 11.5 × 11.5 Å in the plane. It repeats 12 Å of Al₀.₂₅Ga₀.₇₅N and 11 Å of amorphous Si₃N₄, with no vacuum. In the plane the Al₀.₂₅Ga₀.₇₅N has r²SCAN's lattice constant of GaN (a = 3.184 Å). About a quarter of each plane's cations are Al, at random, but its band edges are an ordered alloy's. The film is one small network of about 3.0 g/cm³, which stands in for the glass. 10% of its atoms are H, which its band edges and permittivity leave out. Interface 1 has ten Ga–N and three Al–N bonds to the film. Interface 2 has seven N–Si bonds to the film, with three threefold N atoms left unbonded to it. Both faces' bonding was chosen by counting electrons, to fill every bond and to offset the crystal's polarisation. In r²SCAN the highest filled level, which lies mostly on N in the film, is 0.5 eV over the channel's valence edge. The cell has one twofold N atom, five fourfold N atoms and one fivefold Si atom. The cell has the bonds of a model of Si₃N₄ on the polar faces of GaN. That is one of 48 networks that were annealed by switching bonds under a model of springs, with 21 H atoms on chosen sorts of site. The learned potential PET-MAD relaxed the lowest, and r²SCAN chose among eight for a low energy, a clean gap, a small field in the channel and a usual density. The cell was aged until 47 anneals and pushes with PET-MAD proposed nothing that r²SCAN put 0.01 eV lower. r²SCAN then relaxed its atoms and its period. A real interface has many local structures, and this is only one.", "method": "Plane-wave PAW DFT in our DFT code, with waves that fade out about a cutoff of 510 eV and end at 561, the one k-point (¼, ¼, ¼) and 0.01 eV of Gaussian smearing. A model of springs sketched routes for this step, with its possible partners and the sides from which they meet. PET-MAD and another learned potential followed those, and proposed 4 routes. The meta-GGA r²SCAN took a single point at each one's top, and relaxed the ends of each, with all atoms free in a fixed lattice. It ran a climbing-image nudged elastic band of five inner images on 1 of them. The screened hybrid HSE06 then relaxed that route's ends and band again. The values in the double range-separated hybrid HISS are single points on HSE06's structures. The values in the GGA RPBE are single points on r²SCAN's structures. The periodic images of each stage's fitted dipole are removed by this study's own model of layered dielectrics. Every functional's start, top and end were solved with a search for lower electronic states. This is one step at one site of one model, and another mechanism can be lower. The energies have no vibrations, tunnelling or temperature.", "known_errors": "Against 10 measured activation energies of H₂'s reaction with dangling bonds and of the H's loss, with zero-point terms, HSE06 was 0.35 eV off on average (16% of their size). That missed our marks, but beat predicting no change between like cases. The others' mean misses were: HISS 0.36 eV (17%), r²SCAN 0.39 eV (18%). At the Si and Ge of a channel, its barriers counted from H₂ in the gas were on average 0.33 eV too low (21%), and its energies to free an H atom 0.48 eV too high (18%). Some of the measured barriers count from H₂ dissolved in the oxide, which could move that first error by 0.1 eV (6%) either way. Those are all in Si, SiGe, SiC or SiO₂, and no other material's, passivant's or step's energy was checked. In 162 cases drawn at random, a wider search from another seed found a top over 0.1 eV lower in r²SCAN for 11, by up to 1.05 eV (65% of its barrier). In 124 cases, VASP's r²SCAN barrier on the same structures differed by 0.01 eV on average (0.9%).", "notes": ["In HSE06 and r²SCAN the step between the relaxed ends differs from its name, as N14–Si204 also forms."], "conventions": "The reaction energy is the end's less the start's. Each is this route's own local minimum, with the reactants or the products side by side, and their lowest form can lie well under it. Atoms keep their numbers in the clean stack, but for added ones and the site's own H, which follow those, and z runs across the layers. Each near atom is given in one periodic image, so a bond may cross the cell's edge. An IAO charge is an atom's charge in our DFT code's intrinsic atomic orbitals.", "bonds_in_HSE06": {"broken": ["N14–H293"], "formed": ["N14–Si204", "N173–H293"]}, "barrier_eV": {"HSE06": 0.71, "HISS": 0.86, "r²SCAN": 0.67, "RPBE": 0.53}, "reverse_barrier_eV": {"HSE06": 1.24, "HISS": 1.25, "r²SCAN": 1.23, "RPBE": 1.33}, "reaction_energy_eV": {"HSE06": -0.54, "HISS": -0.39, "r²SCAN": -0.57, "RPBE": -0.81}, "agreement_of_the_functionals": {"spread_of_the_barrier": "0.33 eV, or 46% of HSE06's barrier", "all_give_the_reaction_energy_one_sign": true}, "paths": {"HSE06": {"distance_along_it_angstrom": [0.0, 0.81, 1.52, 2.09, 2.85, 3.46, 4.03], "uncorrected_energy_eV": [0.0, 0.1, 0.71, -0.04, -0.42, -0.49, -0.54], "lengths_angstrom": {"N14–Si204": [3.03, 2.95, 2.72, 2.72, 2.27, 2.06, 2.01], "N14–H293": [1.01, 1.02, 1.35, 1.96, 2.34, 2.41, 2.43], "N173–H293": [2.44, 1.99, 1.35, 1.02, 1.01, 1.01, 1.01]}}, "r²SCAN": {"distance_along_it_angstrom": [0.0, 0.79, 1.52, 2.2, 2.81, 3.4, 4.06], "uncorrected_energy_eV": [0.0, 0.09, 0.67, -0.17, -0.45, -0.51, -0.57], "lengths_angstrom": {"N14–Si204": [3.02, 2.96, 2.72, 2.68, 2.3, 2.07, 2.01], "N14–H293": [1.01, 1.02, 1.35, 2.05, 2.33, 2.41, 2.43], "N173–H293": [2.45, 2.01, 1.35, 1.02, 1.01, 1.01, 1.01]}}}, "hydrogen's_vibrations_in_r²SCAN": {"moving_atoms_with_all_others_held": ["H293"], "harmonic_modes_per_cm": {"start": [719, 832, 3449], "top": ["1449i", 1180, 1631], "end": [623, 1187, 3452]}, "zero_point_energy_to_add_eV": {"barrier": {"H": -0.136, "D": -0.096}, "reverse_barrier": {"H": -0.152, "D": -0.107}, "reaction_energy": {"H": 0.016, "D": 0.011}}}, "rates": {"about": "Estimates as (kT/h) exp(−barrier/kT), with any zero-point term above, and with no entropy or tunnelling. They are for atoms that already lie as at that end, so the supply of a reactant isn't in them. A barrier under 0.15 eV has none, nor has a path with no top between its ends, or an end that is held or that lies over a dip. The isotope ratio is from the harmonic partition functions of the modes above. An error of 0.1 eV is a factor of 18 at 125 °C, and of 6 at 400 °C.", "forward at 125 °C": {"log10_per_second": {"HSE06": 5.7, "HISS": 3.8, "r²SCAN": 6.2, "RPBE": 7.9}, "spread_in_decades": 4.1, "rate_over_that_with_D_for_every_moving_H": 3.6}, "forward at 400 °C": {"log10_per_second": {"HSE06": 8.8, "HISS": 7.7, "r²SCAN": 9.1, "RPBE": 10.2}, "spread_in_decades": 2.5, "rate_over_that_with_D_for_every_moving_H": 2.3}, "reverse at 125 °C": {"log10_per_second": {"HSE06": -0.9, "HISS": -1.0, "r²SCAN": -0.7, "RPBE": -2.0}, "spread_in_decades": 1.3, "rate_over_that_with_D_for_every_moving_H": 4.1}, "reverse at 400 °C": {"log10_per_second": {"HSE06": 5.0, "HISS": 4.9, "r²SCAN": 5.1, "RPBE": 4.3}, "spread_in_decades": 0.8, "rate_over_that_with_D_for_every_moving_H": 2.5}}, "electrons_in_HSE06": {"gap of Al₀.₂₅Ga₀.₇₅N, eV": 3.72, "start": {"iao_charges": {"H293": 0.28, "N14": -0.86, "N173": -1.19}, "localised orbitals over the valence edge of Al₀.₂₅Ga₀.₇₅N": [{"eV": 0.06, "spin": "both", "filling": 1.0, "largest_shares": {"N173": 0.22, "N263": 0.1, "N268": 0.04}}]}, "top": {"iao_charges": {"H293": 0.29, "N14": -0.95, "N173": -1.11}}, "end": {"iao_charges": {"H293": 0.27, "N14": -0.93, "N173": -0.99}}}, "ends_in_HSE06": {"start": [{"atom": "H293", "bonds_angstrom": {"N14": 1.008}}, {"atom": "N14", "bonds_angstrom": {"H293": 1.008, "Al30": 1.889, "Ga27": 1.93, "Ga19": 1.953}, "bond_angles_degrees": [97.7, 98.9, 110.9, 113.1, 115.5, 117.3]}, {"atom": "N173", "bonds_angstrom": {"Si230": 1.687, "Si204": 1.693}, "bond_angles_degrees": [133.2]}], "end": [{"atom": "H293", "bonds_angstrom": {"N173": 1.009}}, {"atom": "N14", "bonds_angstrom": {"Al30": 1.9, "Ga27": 1.966, "Ga19": 2.001, "Si204": 2.006}, "bond_angles_degrees": [102.9, 107.3, 109.1, 109.5, 112.8, 114.4]}, {"atom": "N173", "bonds_angstrom": {"H293": 1.009, "Si230": 1.758, "Si204": 1.819}, "bond_angles_degrees": [105.6, 108.1, 146.3]}]}, "near_atoms_in_HSE06_angstrom": {"start": {"H293": [-0.78, 0.78, 0.3], "N14": [-0.6, 0.88, 1.29], "N173": [0.42, -0.59, -1.32], "Si204": [-0.52, 0.76, -1.73], "H174": [0.18, -2.0, 0.19], "Ga27": [-1.09, -0.91, 1.83], "Al30": [1.18, 1.43, 1.6], "H162": [2.44, 0.13, 0.09], "N13": [0.23, -2.17, 1.2], "N15": [2.49, 0.14, 1.11], "N263": [-2.25, 0.82, -1.25], "N183": [0.16, 2.42, -1.48], "Si230": [0.91, -1.95, -2.18], "Ga29": [2.06, -1.68, 1.62], "Ga19": [-1.98, 2.21, 1.71], "H163": [-2.8, -1.45, 0.18], "H184": [-0.65, 2.97, -1.17], "N237": [-1.14, 0.43, -3.33], "N246": [1.77, -3.3, -1.29], "N45": [1.15, 1.4, 3.52], "N252": [-0.28, -2.47, -3.4], "N260": [2.12, -1.55, -3.33], "Si212": [-1.28, -1.2, -3.93], "Ga59": [-0.62, 0.9, 4.25], "N34": [-1.99, 2.14, 3.66]}, "top, those over 0.1 Å from the start": {"H293": [0.0, 0.0, 0.0], "N14": [-0.46, 0.72, 1.04], "N173": [0.33, -0.5, -1.2], "Si204": [-0.62, 0.88, -1.67], "H174": [0.2, -2.19, 0.22], "H162": [2.54, 0.1, 0.09], "N183": [0.11, 2.51, -1.5], "Ga19": [-1.85, 2.06, 1.53], "H184": [-0.67, 3.08, -1.14], "N34": [-1.94, 2.07, 3.55]}, "end, those over 0.1 Å from the start": {"H293": [0.91, -0.67, -0.38], "N14": [-0.54, 0.87, 0.82], "N173": [0.39, -0.66, -1.25], "Si204": [-0.65, 0.83, -1.18], "H174": [0.2, -2.28, 0.19], "Ga27": [-1.06, -0.84, 1.64], "Al30": [1.15, 1.41, 1.51], "H162": [2.65, 0.14, 0.07], "N263": [-2.39, 0.77, -1.17], "Ga19": [-1.91, 2.14, 1.53], "H184": [-0.45, 2.96, -2.13], "N237": [-1.1, 0.41, -3.14], "N34": [-1.97, 2.1, 3.54]}}, "run_times": ["r²SCAN relaxation in our DFT code (292 atoms): 58 s on 16 vCPUs (AMD EPYC).", "r²SCAN single point with a search for lower states in our DFT code, 4 runs (292 atoms): 131 to 322 s each on 16 vCPUs (AMD EPYC, Intel Xeon).", "sketches of the reaction's routes from a model of springs: 4 s on 2 vCPUs (Intel Xeon).", "searches for saddles and their ends with a learned potential, and not DFT (292 atoms): 13 s on one shared H100.", "r²SCAN single point in our DFT code, 4 runs (292 atoms): 44 to 138 s each on 16 vCPUs (AMD EPYC, AMD EPYC 9755, Intel Xeon).", "r²SCAN relaxation of a reaction's end in our DFT code, 8 runs (292 atoms): 62 to 348 s each on 16 vCPUs (AMD EPYC, AMD EPYC 9755, Intel Xeon 6975P-C).", "search of the reaction's routes with the learned potential PET-MAD (292 atoms): 751 s on 16 vCPUs (Intel Xeon).", "r²SCAN elastic band in our DFT code (292 atoms): 683 s on 16 vCPUs (AMD EPYC).", "HSE06 relaxation in our DFT code (292 atoms): 342 s on 16 vCPUs (AMD EPYC).", "HSE06 single point with a search for lower states in our DFT code (292 atoms): 37 s on one H200.", "HSE06 relaxation of a reaction's end in our DFT code, 2 runs (292 atoms): 269 to 411 s each on 16 vCPUs (AMD EPYC).", "HSE06 elastic band in our DFT code (292 atoms): 1,970 s on 32 vCPUs (AMD EPYC).", "HSE06 single point with a search for lower states in our DFT code, 3 runs (292 atoms): 639 to 890 s each on 32 vCPUs (AMD EPYC).", "HISS single point with a search for lower states in our DFT code, 3 runs (292 atoms): 567 to 883 s each on 32 vCPUs (AMD EPYC).", "HISS single point with a search for lower states in our DFT code (292 atoms): 59 s on one H200.", "RPBE single point with a search for lower states in our DFT code, 4 runs (292 atoms): 94 to 211 s each on 16 vCPUs (AMD EPYC, Intel Xeon).", "r²SCAN displacements of hydrogen in our DFT code, 3 runs (292 atoms): 143 to 848 s each on 16 vCPUs (AMD EPYC, Intel Xeon)."]}